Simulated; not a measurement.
{"formula": "TlCuScCl6", "space_group": "C2", "property": "relaxed structure and formation energy", "method": {"name": "r²SCAN+U+rVV10 (U = 3 eV on Cu)", "program": "our DFT code", "known_error": "On oxides, oxysalts and halides of mono- and divalent Cu in our tests, each left out of the fit of its elements' energies, it missed measured formation enthalpies by 0.02 eV per atom on average. Its competing phases and elements may have used any of our builds. Put on one zero, their energies agreed within 0.13 meV per atom in nine of ten, but about one magnetic run in fifty ended in another state."}, "notes": ["A learned potential took the relaxation's first steps, and DFT finished it. No distortion of lower symmetry was looked for, except any that an order of spins or orbitals brings, so the crystal may be unstable against one.", "The values with spin–orbit coupling rest on a further run, with no atom moved and the spins started along c. All the others leave it out. In our tests on six compounds, our DFT code and VASP differed by 0.01 eV per atom on average in the coupling's effect on the formation energy.", "The hull is built from a list of measured and predicted phases of these elements, in the same method. Most of those were relaxed by a learned potential and then loosely by DFT, which in a few left the potential's cell as it was.", "The energies of the metals with a U, and of O₂, F₂ and Cl₂, each have a shift that is fitted to measured formation enthalpies.", "A label such as Cl1 counts that element's sites, in the structure's order.", "Our list of phases has no other structure of this formula, so none was compared.", "Its gap is called direct or indirect in the zone of the magnetic cell, which is twice as large as the crystal's primitive cell and folds its bands.", "In our tests on five chlorides and bromides, the gap in r²SCAN with a U was up to 1.5 eV too narrow.", "r²SCAN+U+rVV10 can choose the wrong magnetic order, or give one to a crystal that really has none.", "Where Cu is beyond divalent, the gap and the moments can be false: r²SCAN with a U gave both to LaCuO₃, whose films are paramagnetic metals (Wang et al., arXiv:2504.07369, 2025)."], "caution": "Some of these results are doubtful; see the notes after them.", "values": {"formation_energy_eV_per_atom": -1.566, "energy_above_hull_meV_per_atom": 38, "band_gap_eV": 1.21, "gap_is_direct": false, "least_direct_gap_eV": 1.27, "density_g_per_cm3": 3.59, "volume_Å3_per_atom": 27.01, "magnetic_order": "antiferromagnetic", "kind_of_order_is_decided_in_this_method": true, "net_moment_μB_per_formula_unit": 0.0, "formation_energy_with_spin_orbit_eV_per_atom": -1.545, "band_gap_with_spin_orbit_eV": 1.2, "dimensions_of_bonding": 3, "is_polar": true, "nearest_neighbours_Å": {"Cu–Cl": 2.29, "Sc–Cl": 2.41, "Tl–Cl": 3.12}, "neighbours": {"Tl": "6 Cl (4 at 3.12 and 2 at 3.16 Å) [TlCl₆ octahedron, angles 78 to 112°]", "Cu": "6 Cl (2 at 2.29, 2 at 2.31 and 2 at 2.83 Å) [CuCl₆ octahedron, uneven bonds, angles 81 to 100°]", "Sc": "6 Cl (2 at 2.41, 2 at 2.52 and 2 at 2.54 Å) [ScCl₆ octahedron, angles 77 to 107°]", "Cl1": "1 Cu at 2.29 Å, 1 Sc at 2.54 Å (Cu–Cl–Sc 98°) and 1 Tl at 3.12 Å", "Cl2": "1 Sc at 2.41 Å, 1 Cu at 2.83 Å and 1 Tl at 3.12 Å", "Cl3": "1 Cu at 2.31 Å, 1 Sc at 2.52 Å (Cu–Cl–Sc 102°) and 1 Tl at 3.16 Å"}, "shortest_distances_of_other_pairs_Å": {"Cu–Sc": 3.66}, "lowest_mixture_of_other_formulas": [{"formula": "Tl3ScCl6", "space_group": "P4_2/m", "share_of_atoms": 0.37, "formation_energy_eV_per_atom": -1.712, "structure_is_by_analogy": true}, {"formula": "CuCl2", "space_group": "C2/m", "share_of_atoms": 0.333, "formation_energy_eV_per_atom": -0.754, "structure_is_from": "the Materials Project"}, {"formula": "ScCl3", "space_group": "R-3", "share_of_atoms": 0.296, "formation_energy_eV_per_atom": -2.426, "structure_is_from": "the Materials Project"}], "energy_above_that_mixture_meV_per_atom": 38}, "structure": {"cell": {"a": 6.717, "b": 10.627, "c": 6.837, "beta": 94.98}, "sites": [["Tl", "2a", 0, 0, 0], ["Cu", "2b", 0, 0.3158, 0.5], ["Sc", "2b", 0, 0.6598, 0.5], ["Cl", "4c", 0.1178, 0.4722, 0.7104], ["Cl", "4c", 0.178, 0.7946, 0.7396], ["Cl", "4c", 0.1867, 0.1661, 0.6786]], "relaxed_in": "r²SCAN+U+rVV10 (U = 3 eV on Cu)", "before_relaxation": {"source": "a calculated one from the Alexandria database", "space_group": "C2", "cell": {"a": 6.922, "b": 10.773, "c": 7.085, "beta": 95.47}, "sites": [["Tl", "2a", 0, 0, 0], ["Cu", "2b", 0, 0.3208, 0.5], ["Sc", "2b", 0, 0.6656, 0.5], ["Cl", "4c", 0.1128, 0.4768, 0.7046], ["Cl", "4c", 0.1669, 0.7971, 0.7384], ["Cl", "4c", 0.1882, 0.1723, 0.6673]]}}, "notes_on_the_results": {"notes": ["Through its 6 Cl, Tl shares corners with 6 Cu and 6 Sc. Through its 6 Cl, Cu shares edges with 3 Sc, and corners with 6 Tl. Through its 6 Cl, Sc shares edges with 3 Cu, and corners with 6 Tl.", "The formation energy is relative to hcp Tl, Cu's fitted energy, hcp Sc (ferromagnetic in r²SCAN+rVV10, unlike the real metal; the moments lower that metal by about 40 meV per Sc atom) and Cl₂'s fitted energy.", "Occupations of the d shells' natural orbitals, out of 1 for each spin, with U = 3 eV on Cu: Cu, majority 1.00 × 3, 0.99 × 2 and minority 1.00 × 3, 0.99, 0.45.", "The electrons with a U may settle in several states, and this is the lowest that a search found in this cell."]}, "run_times": {"relaxation_and_ground_state": ["The learned potential PET-MAD, first guess at the structure, which DFT may not use (9 atoms): 16 s on 4 vCPUs (Intel Xeon).", "Our DFT code, r²SCAN+U+rVV10 single point, 13 runs: from 16 s (9 atoms, 30 k-points, light settings) to 50 s (18 atoms, 15 k-points, spin-polarised, light settings) on 4 vCPUs (Intel Xeon), summing to 7.2 min.", "Our DFT code, r²SCAN+U+rVV10 single point, 2 runs (18 atoms, 18 k-points, spin-polarised, light settings): 15 to 18 s each on 16 vCPUs (Intel Xeon).", "Our DFT code, r²SCAN+U+rVV10 search for the lowest filling of the orbitals, 2 runs (spin-polarised, light settings): 28 s (9 atoms, 12 k-points) and 87 s (18 atoms, 9 k-points) on 4 vCPUs (Intel Xeon).", "Our DFT code, r²SCAN+U+rVV10 relaxation, 4 runs (spin-polarised): from 15 s (9 atoms, 180 k-points, 2 steps) to 30 s (18 atoms, 96 k-points, 2 steps) on 16 vCPUs (Intel Xeon), summing to 87 s.", "Our DFT code, r²SCAN+U+rVV10 single point with band energies, 4 runs (18 atoms, spin-polarised): from 24 s (18 k-points, bands at 12 k-points) to 80 s (96 k-points, bands at 49 k-points) on 16 vCPUs (Intel Xeon), summing to 3.1 min.", "Our DFT code, r²SCAN+U+rVV10+SOC single point with band energies (18 atoms, 18 k-points, bands at 12 k-points): 61 s on 16 vCPUs (Intel Xeon).", "Together these used 2.2 vCPU-hours."]}}